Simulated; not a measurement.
{"material": "amorphous Ge₂₄Sn₁₄Te₆₂", "family": "selector and phase-change alloys", "design": {"base": "Te", "second": "Ge", "second_percent": 24, "third": "Sn", "third_percent": 14, "fourth": null, "fourth_percent": 0}, "nominal_atomic_percent": {"Ge": 24.0, "Sn": 14.0, "Te": 62.0}, "method": "One cell of this glass, which learned potentials quenched from the melt and DFT then relaxed. One cell's values scatter about the glass's. The melts were cooled under a load, which was chosen to bring six trial glasses near their measured densities. So fast a quench leaves more disorder than a real glass has, and the composition may really crystallise or unmix. VASP then calculated the cells in r²SCAN+rVV10 at one k-point, without spin. A cell counts as relaxed if no force is over 0.15 eV/Å. A learned potential proposes how the ions follow a strain or a field, and directions in which it slides are pinned. That can leave one cell's modulus a fifth too high. The moduli are Voigt's averages, an upper bound. Neighbours are counted within 0.4 Å of the sum of their covalent radii but not across four-membered rings, and their means are over the atoms. The mean bond length averages each kind of bond's median. The formation energy is from the elements' crystals and molecules, whose runs had their own cutoff and k-meshes, with no correction. The electrons' responses are plain r²SCAN's. The spectrum is of independent electrons on a finer mesh, with the empty bands raised by HSE06's shift. Tauc's line is fitted where α is 100,000 to 400,000 per cm. The index is at 1550 nm, from that spectrum alone. The index leaves out the defects' absorption, below the Tauc gap or under 0.25 eV in r²SCAN. A nearly gapless cell's index can be a fifth from the others'.", "check_against_measurements": {"summary": "Against measurements on chalcogenide films and glasses, this method's mean error, and its root-mean-square error in a change, were: density 3% low and 4% (32 cases, and 1 with no value); Young's modulus 14% low and 20% (32 cases); index 7% high and 11% (18 cases); dielectric constant κ 4% high and 24% (8 cases, and 2 with no value); Tauc gap 22% low and 29% (27 cases). Over amorphous materials of all sorts, they were 1% high and 2% for 50 bond lengths, and 1% high and 13% for 53 coordination numbers. Between like materials the Tauc gap did no better than predicting no change. There were too few cases to judge dielectric constant κ. No formation energy or thermal conductivity was compared.", "properties": {"density": {"bar": "met", "least_change_taken_as_resolved": "10%"}, "Young's modulus": {"bar": "missed, with an error in a change of 20%, against a bar of 13% and 44% for predicting no change", "least_change_taken_as_resolved": "22%"}, "refractive index": {"bar": "missed, with an error in a change of 11%, against a bar of 3.5% and 22% for predicting no change", "least_change_taken_as_resolved": "13%"}, "mean bond length": {"bar": "missed, with an error in a change of 2.7% among films, against a bar of 2% and 22% for predicting no change", "least_change_taken_as_resolved": "4%"}, "mean coordination number": {"bar": "missed, with an error in a change of 13% (15% among films), against a bar of 10% and 69% for predicting no change", "least_change_taken_as_resolved": "17%"}}, "failed": {"Tauc gap, between like materials": "an error in a change of 29%, against a bar of 9% and 24% for predicting no change"}}, "atoms_in_the_cell": {"Ge": 24, "Sn": 14, "Te": 62}, "density_g_per_cm3": 5.682, "youngs_modulus_gpa": 21.461, "mean_coordination": 2.94, "mean_bond_length_angstrom": 2.795, "formation_energy_ev_per_atom": -0.021, "refractive_index": 4.594, "bulk_modulus_gpa": 17.917, "shear_modulus_gpa": 8.252, "hse06_gap_between_levels_at_gamma_ev": 0.271, "failures": ["It gave no response to a field. Its gap in r²SCAN is under 0.25 eV, which is too narrow for a finite field."], "structure_from_the_learned_potential": {"cubic_cell_side_angstrom": 14.79, "positions_angstrom": {"Ge": [[12.238, 8.764, 12.657], [0.749, 4.195, 1.114], [3.106, 12.616, 11.424], [0.584, 6.636, 11.319], [9.195, 9.765, 3.942], [8.015, 9.034, 7.104], [7.903, 13.542, 1.009], [1.073, 10.7, 4.111], [11.768, 0.961, 10.748], [0.934, 8.052, 13.333], [11.846, 14.696, 14.583], [5.102, 10.539, 9.268], [4.154, 2.055, 7.266], [4.612, 2.109, 10.7], [5.054, 8.098, 13.38], [13.634, 9.105, 5.99], [7.03, 6.95, 10.139], [10.306, 12.134, 7.557], [4.639, 13.966, 14.291], [9.189, 2.257, 0.928], [12.095, 3.173, 7.705], [9.299, 5.183, 7.934], [11.65, 7.147, 3.448], [0.474, 2.219, 8.89]], "Sn": [[11.999, 5.181, 14.193], [14.398, 0.636, 2.731], [6.938, 13.247, 6.765], [4.546, 9.665, 5.258], [2.706, 2.963, 3.916], [6.767, 5.013, 14.067], [8.733, 8.546, 13.253], [12.369, 11.905, 3.41], [8.226, 1.861, 8.803], [2.294, 6.821, 3.113], [3.052, 13.717, 4.565], [1.194, 11.41, 8.107], [0.784, 0.465, 12.543], [8.055, 0.462, 12.596]], "Te": [[1.683, 14.197, 9.883], [2.692, 10.136, 10.491], [3.491, 5.604, 5.577], [5.682, 13.368, 11.803], [3.296, 11.184, 2.851], [6.402, 9.729, 11.869], [14.304, 10.209, 13.167], [10.416, 10.123, 11.496], [8.941, 7.204, 4.01], [1.715, 4.395, 12.099], [13.913, 9.464, 2.91], [10.067, 10.773, 1.714], [13.751, 9.385, 8.869], [8.84, 5.922, 12.208], [12.549, 6.709, 5.919], [9.226, 13.497, 3.313], [9.7, 13.025, 13.966], [9.645, 7.614, 8.825], [5.548, 2.629, 5.045], [10.693, 1.108, 2.753], [14.199, 2.945, 11.36], [8.137, 11.221, 8.813], [3.313, 4.617, 1.318], [3.519, 1.858, 13.024], [11.747, 4.541, 2.502], [5.982, 11.873, 0.821], [10.886, 10.167, 5.928], [14.494, 6.55, 0.419], [8.818, 4.655, 1.786], [2.977, 8.929, 14.687], [10.238, 3.763, 5.923], [6.805, 1.157, 0.704], [6.784, 4.845, 8.146], [5.345, 0.266, 8.858], [7.001, 2.942, 11.347], [0.16, 12.858, 5.269], [12.957, 13.789, 12.216], [5.185, 6.943, 3.795], [6.683, 7.722, 0.617], [2.153, 12.795, 13.854], [9.755, 14.404, 6.452], [11.128, 7.955, 0.164], [7.056, 11.171, 4.535], [12.912, 0.716, 8.147], [14.334, 4.452, 7.581], [10.302, 2.281, 13.329], [2.498, 0.537, 2.156], [1.684, 8.967, 6.017], [10.605, 3.767, 9.811], [14.202, 2.149, 0.161], [5.934, 14.756, 4.31], [9.507, 14.36, 10.23], [1.349, 7.43, 9.012], [13.762, 13.069, 1.118], [12.456, 12.038, 8.972], [14.708, 4.293, 3.597], [12.755, 6.534, 11.318], [1.936, 1.166, 6.298], [5.41, 8.259, 7.953], [4.669, 5.999, 11.953], [4.065, 12.09, 7.046], [3.311, 3.799, 9.102]]}}, "structure_relaxed_by_dft": {"cubic_cell_side_angstrom": 14.899, "positions_angstrom": {"Ge": [[12.297, 8.832, 12.763], [0.716, 4.255, 1.107], [3.1, 12.613, 11.395], [0.652, 6.68, 11.455], [9.319, 9.837, 3.984], [8.054, 9.037, 7.137], [7.9, 13.669, 1.011], [1.111, 10.792, 4.206], [11.868, 0.992, 10.834], [0.928, 8.112, 13.475], [11.806, 14.767, 14.726], [5.079, 10.523, 9.428], [4.19, 2.127, 7.308], [4.694, 2.22, 10.713], [5.043, 8.135, 13.539], [13.787, 9.155, 6.033], [7.152, 6.938, 10.127], [10.377, 12.125, 7.578], [4.718, 14.024, 14.232], [9.209, 2.291, 0.885], [12.296, 3.223, 7.8], [9.458, 5.187, 7.925], [11.745, 7.185, 3.554], [0.562, 2.212, 9.033]], "Sn": [[12.045, 5.189, 14.207], [14.437, 0.679, 2.803], [7.048, 13.284, 6.796], [4.667, 9.894, 5.387], [2.63, 3.017, 3.918], [6.78, 5.009, 14.153], [8.73, 8.665, 13.491], [12.451, 11.915, 3.417], [8.357, 1.9, 8.838], [2.316, 6.922, 3.145], [3.01, 13.884, 4.684], [1.197, 11.454, 8.229], [0.804, 0.492, 12.603], [8.105, 0.356, 12.64]], "Te": [[1.511, 14.166, 9.951], [2.608, 9.988, 10.515], [3.542, 5.703, 5.6], [5.7, 13.463, 11.693], [3.309, 11.348, 2.942], [6.385, 9.747, 11.969], [14.373, 10.261, 13.343], [10.441, 10.174, 11.625], [9.016, 7.256, 4.018], [1.747, 4.404, 12.239], [14.065, 9.47, 3.029], [10.284, 10.717, 1.771], [13.668, 9.659, 8.892], [8.843, 6.053, 12.329], [12.783, 6.734, 6.022], [9.094, 13.776, 3.364], [9.714, 13.041, 14.118], [9.671, 7.633, 8.87], [5.518, 2.696, 5.013], [10.768, 1.064, 2.624], [14.311, 2.954, 11.469], [8.188, 11.215, 8.836], [3.288, 4.684, 1.374], [3.625, 1.891, 13.038], [11.912, 4.641, 2.455], [5.982, 11.989, 0.738], [10.957, 10.068, 6.06], [14.54, 6.608, 0.418], [8.92, 4.724, 1.651], [2.953, 9.034, 14.826], [10.484, 3.736, 5.957], [6.813, 1.204, 0.591], [6.932, 4.875, 8.099], [5.354, 0.329, 8.908], [7.112, 2.905, 11.395], [0.142, 12.928, 5.366], [13.048, 13.968, 12.351], [5.2, 7.054, 3.805], [6.626, 7.631, 0.703], [2.224, 12.903, 13.882], [9.924, 14.404, 6.487], [11.26, 7.929, 0.152], [7.212, 11.4, 4.391], [13.102, 0.79, 8.192], [14.578, 4.493, 7.699], [10.322, 2.204, 13.393], [2.417, 0.513, 2.234], [1.727, 9.107, 6.159], [10.721, 3.813, 9.872], [14.365, 2.136, 0.184], [5.841, 0.012, 4.367], [9.635, 14.486, 10.292], [1.495, 7.461, 9.157], [13.828, 13.188, 1.211], [12.491, 12.199, 9.089], [14.747, 4.409, 3.572], [12.906, 6.624, 11.406], [1.923, 1.234, 6.39], [5.471, 8.287, 8.04], [4.61, 6.045, 12.105], [4.104, 12.234, 7.13], [3.412, 3.931, 9.082]]}}, "run_times": ["melt and quench on a learned NEP in LAMMPS, and an anneal on PET-MAD-S 1.6, 6 runs (100 atoms): 845 to 1,338 s each on 4 vCPUs (AMD EPYC).", "r²SCAN+rVV10 relaxation in VASP, 6 runs (100 atoms): 548 to 2,118 s each on 16 vCPUs (AMD EPYC, Intel Xeon).", "r²SCAN response to a field in VASP (100 atoms): 2,632 s on 16 vCPUs (Intel Xeon).", "r²SCAN+rVV10 force constants in VASP (100 atoms): 430 s on 16 vCPUs (AMD EPYC).", "r²SCAN+rVV10 elastic constants in VASP, 6 runs (100 atoms): 701 to 1,207 s each on 16 vCPUs (AMD EPYC, Intel Xeon).", "HSE06 levels in VASP, 4 runs (100 atoms): 166 to 373 s each on 16 vCPUs (AMD EPYC).", "r²SCAN optical spectrum in VASP, 4 runs (100 atoms): 335 to 926 s each on 16 vCPUs (AMD EPYC, Intel Xeon).", "r²SCAN response to a field in VASP, with no result, 3 runs: 46 to 106 s each on 16 vCPUs (AMD EPYC)."]}